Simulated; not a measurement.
{"material": "amorphous SiO₂/largely crystalline HfO₂ with an oxide layer of 75% P and 25% Ga", "family": "dipole layers between amorphous silica and largely crystalline hafnia", "design": {"dopant": "P", "codopant": "Ga", "share": 25}, "added_cations_1e14_per_cm2": {"Ga": 1.81, "P": 5.44}, "method": "Learned potentials made this structure. NEP89 quenched the two films, and PET-MAD relaxed them, and then, with every mass set to 25 u, melted the middle of the stack at 5000 K, held it at 3200 K for 4.5 ps, cooled it to 1400 K in 9 ps and then to 100 K, and relaxed it. r²SCAN at 500 eV (PAW, Γ point, dipole correction) then relaxed it for up to 12 steps, towards 0.12 eV/Å. Atoms tagged 0 stayed where the potentials put them, and those tagged 2 moved as one body. The undoped stacks' and crystalline oxides' values were calculated beforehand in the DFT code, with the same PAW files. A threshold shift is the vacuum step of a blank, which is the same stack with a layer of HfO₂, less this stack's. In trials with P alone, no chain of bonds joined the silica to the hafnia in 3 of 16 cells. The shift of such a cell is that of two separate faces with the oxide between them, and not of a bonded gate stack.", "check_against_measurements": "This method missed its check: for six elements, differences between mean shifts were 0.32 V off, where 0.25 was allowed and predicting no change gives 0.44. That supports a large change's direction, and not its size. The other quantities are unchecked. No measured shift was compared for Ga. No measured shift was compared for P.", "limits": "There is no silicon channel, gate metal or fixed charge, and the layer was put at the interface by hand. The potentials have no explicit long-range electrostatics. PET-MAD's energies favour large dipoles more than r²SCAN's do, so it probably exaggerates differences between layers. The slab's free faces can set its gap. The melt's height is fixed by an assumed volume for each oxide, which the added thickness mostly repeats.", "note": "This is one small glass. Its step scatters from glass to glass by 0.6 to 1.2 V, depending on the layer, so only the mean of many is a prediction. A state's shares are as the DFT code divides it among the atoms, and another division would give other shares.", "zero_of_the_shifts": "The blank only adds HfO₂ to HfO₂, which should shift nothing, yet its vacuum step lies 0.26 ± 0.05 V from that of the stack with no layer, for an unknown cause. So the zero of these shifts is unsure by about that much, and those from the blank were mostly more negative than the measured ones.", "threshold_shift_of_all_cells_V": {"mean": -0.287, "standard_error": 0.1, "cells": 124, "mean_from_the_stack_with_no_layer": -0.021}, "r2SCAN": {"vacuum_step_hafnia_less_silica_eV": -1.73, "slab_gap_eV": 4.268, "highest_filled_state_shares": {"O": 0.96, "Si": 0.0, "Hf": 0.02, "P": 0.02, "Ga": 0.0}, "lowest_empty_state_shares": {"O": 0.39, "Si": 0.0, "Hf": 0.61, "P": 0.0, "Ga": 0.0}, "threshold_shift_V": 0.379, "largest_force_left_eV_per_angstrom": 0.486, "dopants": {"Ga": {"effective_coordination_number": 4.15, "oxygen_bond_angstrom": 1.887, "share_of_its_oxygens_on_Si": 0.0, "share_of_its_oxygens_on_Hf": 0.78}, "P": {"effective_coordination_number": 3.88, "oxygen_bond_angstrom": 1.532, "share_of_its_oxygens_on_Si": 0.18, "share_of_its_oxygens_on_Hf": 0.55}}, "Si_O_Si_bridges": 45, "oxygens_on_one_Si": 6, "O_O_bonds": 0}, "structure_from_the_learned_potentials": {"cell_angstrom": [10.5, 10.5, 30.0], "elements": "O O O O Si O O Si O Si O Si O O O O O Si Si O O Si Si Si O Si O O O Si O O O Si Si O O O Si O Si O O Si O Si O O Si O O O O O Si O O O O O O Si O Si Si O O O Si O O Si O O Hf O O O O O Hf O Hf Hf O O O Hf Hf O Hf Hf O O Hf Hf O O O O O O O O O Hf O O Hf Hf O O O O O O O Hf O O O Hf Hf Hf O Hf Hf O O O Hf O O O Hf O O O Hf O Hf O Hf O O O P O O O O O O O O O O O O O P Ga O P P O O P Ga P", "tags": "11101010110011101010101001111111010100000111000000000001100111001111000111221212221211212222211111112212122121221211212111211122221221122111212211111111111111111111111111", "positions_angstrom": [[2.793, 6.241, 11.841], [7.89, 7.951, 10.145], [9.849, 2.234, 12.161], [5.884, 2.443, 5.7], [0.738, 1.566, 11.706], [0.564, 1.267, 5.615], [6.115, 4.019, 10.284], [8.22, 1.629, 8.5], [8.973, 5.869, 9.085], [3.748, 5.464, 10.724], [4.979, 0.571, 7.466], [3.121, 4.092, 7.883], [5.867, 10.478, 13.082], [0.617, 8.918, 10.22], [1.435, 8.201, 12.78], [8.508, 2.124, 5.461], [9.401, 8.958, 12.147], [9.2, 8.319, 6.078], [1.509, 8.016, 9.201], [8.0, 7.351, 5.471], [5.724, 0.63, 10.267], [5.835, 0.018, 8.719], [8.592, 7.65, 11.619], [1.862, 1.843, 8.978], [3.276, 1.653, 5.831], [4.441, 7.784, 9.243], [8.515, 2.174, 9.972], [3.209, 4.952, 9.276], [0.728, 6.034, 16.45], [2.279, 6.912, 13.199], [10.412, 4.168, 10.381], [1.034, 6.472, 9.469], [7.012, 6.582, 7.748], [10.22, 5.753, 10.078], [3.934, 6.487, 6.37], [3.007, 8.365, 9.729], [9.583, 1.3, 7.697], [5.411, 6.386, 5.676], [4.66, 1.943, 6.65], [0.157, 7.94, 5.428], [6.974, 6.236, 6.147], [0.94, 0.098, 12.271], [3.166, 2.049, 9.923], [9.269, 3.172, 10.984], [1.915, 0.639, 7.886], [9.534, 1.0, 6.094], [1.792, 3.168, 8.015], [2.84, 7.321, 5.511], [8.152, 7.243, 8.709], [7.395, 0.229, 8.312], [2.162, 9.77, 5.625], [4.149, 7.168, 7.812], [7.429, 4.682, 5.829], [3.195, 5.057, 6.595], [1.643, 8.293, 6.008], [4.21, 1.577, 12.231], [4.839, 6.638, 10.342], [9.048, 9.944, 5.826], [7.467, 2.858, 7.742], [9.787, 6.537, 11.438], [3.895, 4.094, 11.573], [5.674, 1.011, 11.856], [4.41, 3.12, 7.739], [1.981, 0.748, 6.24], [3.304, 2.619, 11.443], [0.696, 1.532, 10.06], [5.519, 8.953, 8.987], [1.877, 2.587, 12.186], [7.337, 3.072, 6.134], [9.196, 7.953, 7.68], [1.437, 8.235, 7.605], [0.488, 9.123, 11.837], [6.688, 1.545, 15.371], [0.43, 8.552, 20.907], [2.207, 0.479, 24.144], [0.455, 6.878, 24.568], [6.74, 6.003, 19.791], [2.21, 9.726, 22.56], [5.552, 3.278, 18.825], [5.708, 9.733, 22.556], [9.206, 0.48, 24.142], [5.708, 7.206, 22.757], [7.387, 2.22, 19.141], [5.707, 0.483, 24.14], [2.436, 3.099, 18.854], [6.181, 0.71, 19.329], [5.707, 1.956, 22.75], [5.127, 0.182, 14.964], [7.458, 8.32, 23.04], [7.458, 4.438, 24.513], [5.707, 5.732, 24.145], [0.459, 3.065, 23.042], [3.958, 4.437, 24.517], [9.142, 1.327, 19.604], [7.266, 5.73, 14.074], [4.074, 1.899, 18.846], [4.263, 1.247, 16.965], [0.68, 3.228, 20.79], [5.132, 8.765, 15.505], [3.976, 3.291, 20.942], [0.457, 4.435, 24.513], [9.208, 7.201, 22.747], [0.806, 0.508, 20.53], [7.46, 6.88, 24.567], [7.253, 3.227, 20.833], [7.458, 3.07, 23.039], [2.207, 7.198, 22.754], [5.497, 8.284, 18.918], [3.956, 8.318, 23.044], [0.645, 2.029, 19.178], [7.458, 9.688, 24.515], [0.456, 9.685, 24.511], [7.711, 2.885, 17.268], [2.207, 1.948, 22.752], [2.301, 8.211, 18.767], [10.3, 8.53, 16.635], [3.955, 6.878, 24.572], [5.496, 9.646, 20.414], [9.208, 1.952, 22.752], [7.528, 8.868, 20.71], [1.275, 5.756, 19.333], [2.277, 4.487, 20.388], [3.957, 3.069, 23.042], [2.217, 9.522, 20.33], [3.893, 8.472, 20.972], [9.522, 10.033, 20.564], [2.207, 5.729, 24.145], [5.707, 4.484, 22.558], [3.957, 1.628, 24.568], [3.959, 9.687, 24.517], [5.63, 4.553, 20.431], [7.456, 1.63, 24.565], [9.205, 9.729, 22.557], [8.204, 4.166, 11.723], [0.449, 7.098, 18.196], [9.208, 4.478, 22.556], [0.457, 1.627, 24.571], [1.87, 0.644, 18.162], [7.595, 7.562, 19.036], [7.782, 8.463, 17.151], [9.207, 5.731, 24.139], [3.802, 0.368, 20.151], [0.458, 8.315, 23.039], [2.21, 4.477, 22.561], [3.932, 6.945, 16.796], [6.661, 2.315, 12.126], [4.546, 7.35, 15.472], [1.056, 1.675, 15.542], [3.97, 5.707, 19.771], [8.946, 0.229, 16.928], [6.139, 4.708, 12.783], [9.128, 2.259, 15.312], [9.313, 5.918, 14.726], [0.364, 3.974, 15.126], [3.218, 0.163, 14.871], [3.482, 7.246, 14.301], [10.419, 2.948, 17.42], [1.243, 5.907, 14.002], [7.573, 7.143, 12.737], [7.364, 3.951, 15.073], [6.651, 3.819, 11.63], [3.933, 7.245, 18.743], [9.181, 6.486, 18.646], [0.006, 2.663, 15.944], [9.102, 9.291, 17.205], [9.447, 9.052, 18.805], [5.717, 6.423, 15.102], [0.225, 5.555, 15.117], [2.475, 0.766, 16.416], [7.634, 2.643, 15.779]]}, "structure_after_r2SCAN": {"cell_angstrom": [10.5, 10.5, 30.0], "elements": "O O O O Si O O Si O Si O Si O O O O O Si Si O O Si Si Si O Si O O O Si O O O Si Si O O O Si O Si O O Si O Si O O Si O O O O O Si O O O O O O Si O Si Si O O O Si O O Si O O Hf O O O O O Hf O Hf Hf O O O Hf Hf O Hf Hf O O Hf Hf O O O O O O O O O Hf O O Hf Hf O O O O O O O Hf O O O Hf Hf Hf O Hf Hf O O O Hf O O O Hf O O O Hf O Hf O Hf O O O P O O O O O O O O O O O O O P Ga O P P O O P Ga P", "tags": "11101010110011101010101001111111010100000111000000000001100111001111000111221212221211212222211111112212122121221211212111211122221221122111212211111111111111111111111111", "positions_angstrom": [[2.68, 6.162, 11.663], [7.9, 8.0, 10.114], [9.86, 2.265, 12.141], [5.884, 2.443, 5.7], [0.743, 1.584, 11.689], [0.564, 1.267, 5.615], [6.153, 3.996, 10.072], [8.22, 1.629, 8.5], [8.954, 5.868, 9.096], [3.76, 5.436, 10.67], [4.979, 0.571, 7.466], [3.121, 4.092, 7.883], [5.927, 10.377, 12.837], [0.617, 8.956, 10.174], [1.417, 8.171, 12.692], [8.508, 2.124, 5.461], [9.414, 9.024, 12.105], [9.2, 8.319, 6.078], [1.512, 8.023, 9.193], [8.0, 7.351, 5.471], [5.671, 0.725, 10.186], [5.835, 0.018, 8.719], [8.604, 7.722, 11.581], [1.862, 1.843, 8.978], [3.276, 1.653, 5.831], [4.444, 7.78, 9.245], [8.527, 2.167, 9.969], [3.194, 4.957, 9.243], [0.623, 5.542, 16.282], [2.235, 6.847, 13.028], [10.426, 4.195, 10.38], [1.014, 6.489, 9.44], [7.012, 6.582, 7.748], [10.215, 5.776, 10.072], [3.934, 6.487, 6.37], [3.009, 8.355, 9.732], [9.583, 1.3, 7.697], [5.411, 6.386, 5.676], [4.66, 1.943, 6.65], [0.157, 7.94, 5.428], [6.974, 6.236, 6.147], [0.977, 0.114, 12.23], [3.162, 2.012, 9.936], [9.283, 3.189, 10.953], [1.915, 0.639, 7.886], [9.534, 1.0, 6.094], [1.792, 3.168, 8.015], [2.84, 7.321, 5.511], [8.152, 7.243, 8.709], [7.395, 0.229, 8.312], [2.162, 9.77, 5.625], [4.149, 7.168, 7.812], [7.429, 4.682, 5.829], [3.195, 5.057, 6.595], [1.643, 8.293, 6.008], [4.214, 1.563, 12.27], [4.849, 6.62, 10.326], [9.048, 9.944, 5.826], [7.467, 2.858, 7.742], [9.783, 6.584, 11.419], [3.946, 4.059, 11.508], [5.674, 1.046, 11.769], [4.41, 3.12, 7.739], [1.981, 0.748, 6.24], [3.313, 2.6, 11.446], [0.684, 1.566, 10.048], [5.516, 8.96, 9.012], [1.886, 2.602, 12.178], [7.337, 3.072, 6.134], [9.196, 7.953, 7.68], [1.437, 8.235, 7.605], [0.498, 9.151, 11.79], [6.562, 1.401, 15.102], [0.327, 8.213, 19.986], [2.144, 0.157, 23.376], [0.391, 6.555, 23.8], [6.568, 5.662, 18.814], [2.147, 9.404, 21.791], [5.514, 3.03, 18.079], [5.645, 9.411, 21.788], [9.143, 0.158, 23.374], [5.644, 6.884, 21.989], [7.334, 1.98, 18.446], [5.644, 0.161, 23.372], [2.325, 2.75, 18.157], [6.098, 0.477, 18.609], [5.644, 1.634, 21.982], [5.006, -0.037, 14.651], [7.395, 7.998, 22.272], [7.395, 4.115, 23.745], [5.644, 5.41, 23.376], [0.396, 2.743, 22.274], [3.895, 4.114, 23.748], [9.03, 0.963, 18.81], [7.3, 5.695, 13.851], [4.046, 1.69, 18.248], [4.064, 0.981, 16.37], [0.573, 2.937, 20.094], [5.138, 8.574, 15.288], [3.949, 2.926, 20.165], [0.394, 4.113, 23.745], [9.145, 6.879, 21.979], [0.624, 0.214, 19.962], [7.397, 6.558, 23.798], [7.214, 2.959, 20.115], [7.395, 2.747, 22.271], [2.144, 6.876, 21.985], [5.44, 8.07, 18.205], [3.893, 7.996, 22.275], [0.532, 1.689, 18.559], [7.394, 9.365, 23.746], [0.393, 9.363, 23.742], [7.813, 2.861, 16.726], [2.144, 1.626, 21.984], [2.25, 7.989, 18.105], [10.385, 8.043, 16.002], [3.892, 6.556, 23.804], [5.446, 9.399, 19.678], [9.145, 1.629, 21.984], [7.447, 8.544, 19.969], [1.25, 5.587, 18.935], [2.211, 4.154, 19.682], [3.894, 2.747, 22.273], [2.128, 9.369, 19.563], [3.821, 8.185, 20.185], [9.381, 9.665, 19.765], [2.144, 5.407, 23.377], [5.644, 4.162, 21.79], [3.894, 1.306, 23.8], [3.896, 9.364, 23.749], [5.567, 4.284, 19.69], [7.393, 1.308, 23.797], [9.142, 9.407, 21.788], [8.184, 4.191, 11.634], [0.37, 6.924, 17.86], [9.145, 4.156, 21.787], [0.394, 1.304, 23.803], [1.671, 0.176, 17.62], [7.491, 7.246, 18.237], [7.861, 7.732, 16.237], [9.144, 5.409, 23.371], [3.751, 0.129, 19.499], [0.395, 7.992, 22.271], [2.146, 4.155, 21.792], [3.817, 6.662, 16.406], [6.598, 2.391, 12.028], [4.54, 7.165, 15.182], [0.948, 1.327, 14.958], [3.889, 5.421, 19.226], [8.788, -0.407, 15.728], [6.092, 4.871, 12.484], [9.04, 2.031, 14.754], [9.321, 5.651, 14.461], [0.388, 3.702, 14.628], [3.117, -0.332, 14.414], [3.551, 7.141, 13.967], [10.366, 2.603, 16.835], [1.27, 5.817, 13.866], [7.57, 7.238, 12.689], [7.28, 3.747, 14.508], [6.626, 3.868, 11.448], [3.853, 7.018, 18.293], [9.144, 6.257, 18.414], [-0.053, 2.372, 15.354], [9.062, 8.758, 16.284], [9.188, 8.838, 17.932], [5.708, 6.223, 14.885], [0.223, 5.278, 14.864], [2.293, 0.343, 15.871], [7.58, 2.492, 15.27]]}, "run_times": ["melt and quench of 2 cells with the learned potential PET-MAD, 64 runs (170 atoms): 2,056 to 5,456 s each on 4 vCPUs (AMD EPYC, Intel Xeon).", "r²SCAN relaxation, 127 runs (170 atoms): 117 to 1,226 s each on 16 vCPUs (AMD EPYC, Intel Xeon).", "HSE06 single point, 4 runs (170 atoms): 515 to 1,251 s each on 16 vCPUs (AMD EPYC, Intel Xeon)."]}